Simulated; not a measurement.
{"material": "ZrO2 with Nd on 6.25% of the cation sites and compensating vacancies on 1.56% of the O sites, as a (001) film at +2% biaxial strain", "series": ["ZrO2 with 2 X on cation sites and 1 anion vacancy, in a cell of 32 formula units, as a (001) film at +2% strain: the element X changes", "Fluorite oxides with 2 Nd on cation sites and 1 anion vacancy, in a cell of 32 formula units, as a (001) film at +2% strain: the host changes", "ZrO2 with 2 Nd on cation sites and 1 anion vacancy, in a cell of 32 formula units, as a (001) film: the strain changes"], "method": "Plane-wave PAW DFT in our DFT code, with static nuclei, in a neutral periodic cell of 32 formula units, Zr30Nd2O63. Structures were searched with the learned potential PET-MAD, which also proposed the steps, and relaxed on r²SCAN+rVV10's forces at the k-point (¼, ¼, ¼). Values in r²SCAN, PBEsol and LDA are each relaxed again in that functional, on its own lattice, and HSE06's are single points on the r²SCAN+rVV10 structures. Energies, gaps and charges are taken on four k-points that include Γ, after a search for lower electronic states, which also tries spin in the main method, and in the others if the gap is narrow. A gap is between the last filled and the first empty level there, a defect's included. The smooth cutoff is centred at 570 eV, or 510 eV in HSE06. The film is a bulk cell with no surfaces, whose plane is held at this strain from the same composition's stress-free polar phase (positive is tensile). It can stretch and shear out of that plane. The polar phase's long axis is a, its polar and spacer layers alternate along b, and its polar axis is c. Space groups are those of the pure oxides. Each phase was tested for a plateau by relaxing its atoms further, towards 0.001 eV/Å, and then its cell if they moved, and any fall of over 0.5 meV per formula unit was kept. The cations are in one fixed quasi-random arrangement. The 4f shell of Nd is held in the core. Coordinations are Hoppe's effective ones, with their weighted bond lengths. PET-MAD tried each compensating vacancy or guest anion on each site in turn, separately in each stress-free phase. The search for the tetragonal phase leans against forms in which Hf and Zr lose their eighth bond, and of two searches for a sevenfold phase, one that keeps it whole is preferred to one that half collapses. Each rival phase is clamped to the same plane, in the lowest of the orientations that fit it best. The polar phase has the film's named orientation, and is listed again in its own lowest one, which is the fair match for its rivals. Lattices are in the first one's axes. The orientations that are tried follow the pure phase's shape and symmetry, so with dopants or vacancies an untried one can lie lower. The other methods keep the main one's orientations, which needn't be their lowest, as the functionals differ in how far they favour a denser one. A phase that wasn't found may last in an orientation that fits less well. Two cells' levels are lined up by the mean electrostatic potential at their O atoms. There is no vibrational, surface or interface energy.", "known_errors": ["The checks against measurements give mean differences, for r²SCAN+rVV10 unless another method is named. Our marks were set beforehand. A value's is in brackets, and changes between compositions or stresses have to be within 50% of their size, with 80% going the right way.", "The polar phase's lattice constants, against measured ones of HfO2 with Ce, Y or Zr and of ZrO2: 0.6% off on 16 values (mark 1%). This met our marks.", "The HSE06 gap, against a film of Hf0.5Zr0.5O2: 6% too high on 1 value (mark 10%). This met our marks.", "The tetragonal phase's energy over the monoclinic's at 0 K, against the heats of that change in hot HfO2 and ZrO2: 28% too high on 2 values (mark 30%); the change is 98% off. This missed our marks.", "Whether the dopants with which one lab found a high remanent polarisation (Y, La, Sr, Ba, Nd, Sm and Er) favour polar over monoclinic HfO2, at 6.25%, more than those with a low one (Al, Ga, In, Mg, Co and Ni): 42 of 42 pairs go the right way. This met our marks. The order within either group wasn't tested.", "Which way HfO2's phases move with more Y, Sr, Ba, Mg or Ce, against experiment: 5 of 6 go the right way. This met our marks. The wrong one is Mg's.", "Other dopants weren't checked, nor the effects of vacancies or strain.", "VASP's r²SCAN+rVV10 differs by 6% on 23 energies (of 36 meV per formula unit on average).", "In undoped crystals, on 33 energies (of 47 meV per formula unit on average), the differences from the RPA are 6% for r²SCAN+rVV10, 33% for r²SCAN, 13% for PBEsol, 35% for LDA and 50% for HSE06.", "A doped cell's stress-free phases are searched twice, the second time harder. So a lower form may remain.", "Another quasi-random arrangement of the dopants changed 84 energies between phases by 24% on average, and 28 meV per formula unit at most."], "doubts": ["Some of these results are doubtful; see the notes after them."], "energy_over_the_polar_phase_meV_per_formula_unit": {"monoclinic (P2₁/c)": {"r²SCAN+rVV10": -39.7, "r²SCAN": -55.7, "PBEsol": -58.3, "LDA": -46.6, "HSE06": -73.1, "methods_agree_on_the_sign": "yes"}, "antipolar orthorhombic (Pbca)": {"r²SCAN+rVV10": -15.4, "r²SCAN": -8.5, "PBEsol": -13.2, "LDA": -17.7, "HSE06": -4.7, "methods_agree_on_the_sign": "yes"}, "tetragonal (P4₂/nmc)": {"r²SCAN+rVV10": 4.5, "r²SCAN": -2.4, "HSE06": -8.1, "methods_agree_on_the_sign": "no among these, but there is no value in PBEsol and LDA"}, "best-oriented polar": {"r²SCAN+rVV10": -13.7, "r²SCAN": -13.6, "PBEsol": -12.8, "LDA": -12.7, "HSE06": -14.2, "methods_agree_on_the_sign": "yes"}}, "lowest_of_these": {"r²SCAN+rVV10": "monoclinic", "r²SCAN": "monoclinic", "PBEsol": "monoclinic", "LDA": "monoclinic", "HSE06": "monoclinic"}, "changes": {"from": "ZrO2 with Nd on 6.25% of the cation sites and compensating vacancies on 1.56% of the O sites, as a (001) film at 0% biaxial strain", "the monoclinic (P2₁/c) phase's energy over that of the polar phase in the film's named orientation, in meV per formula unit": {"r²SCAN+rVV10": -29.6, "r²SCAN": -33.3, "PBEsol": -31.8, "LDA": -32.0, "HSE06": -41.6, "methods_agree_on_the_sign": "yes"}, "the antipolar orthorhombic (Pbca) phase's energy over that of the polar phase in the film's named orientation, in meV per formula unit": {"r²SCAN+rVV10": -9.4, "r²SCAN": -6.6, "PBEsol": -9.3, "LDA": -11.6, "HSE06": -5.3, "methods_agree_on_the_sign": "yes"}, "the tetragonal (P4₂/nmc) phase's energy over that of the polar phase in the film's named orientation, in meV per formula unit": {"r²SCAN+rVV10": -3.7, "r²SCAN": -13.1, "HSE06": -19.5, "methods_agree_on_the_sign": "yes among these, but there is no value in PBEsol and LDA"}, "the best-oriented polar phase's energy over that of the polar phase in the film's named orientation, in meV per formula unit": {"r²SCAN+rVV10": -13.7, "r²SCAN": -13.6, "PBEsol": -12.8, "LDA": -12.7, "HSE06": -14.2, "methods_agree_on_the_sign": "yes"}, "the polar phase's gap, in eV": {"r²SCAN+rVV10": -0.04, "r²SCAN": -0.02, "PBEsol": -0.02, "LDA": -0.03, "HSE06": -0.03, "methods_agree_on_the_sign": "too close to tell"}, "the polar phase's last filled and first empty levels, in eV": {"HSE06": [-0.03, -0.06]}}, "phases": {"polar orthorhombic (Pca2₁)": {"search": "PET-MAD relaxed 17 starts, of which 17 kept this phase, and r²SCAN+rVV10 refined 1.", "r²SCAN+rVV10": {"a_b_c_A": [5.401, 5.185, 5.062], "angles_deg": [89.7, 90.0, 90.0], "volume_per_cation_site_A3": 35.44, "by_element": {"Nd": {"coordination": 6.5, "bond_A": 2.367, "bader_charge_e": 2.21}, "Zr": {"coordination": 6.4, "bond_A": 2.152, "bader_charge_e": 2.69}, "O": {"coordination": 3.3, "bond_A": 2.159, "bader_charge_e": -1.35}}, "mean_anion_shifts_from_fluorite_A": {"tetragonal_along_a": 0.376, "polar_along_c": 0.247, "antipolar_along_c": 0.251}, "mean_stress_in_the_plane_GPa": 7.4, "rms_shift_from_the_pure_phase_A": 0.13}, "r²SCAN": {"a_b_c_A": [5.417, 5.198, 5.081], "angles_deg": [89.7, 90.1, 90.0]}, "PBEsol": {"a_b_c_A": [5.385, 5.175, 5.048], "angles_deg": [89.7, 90.0, 90.0]}, "LDA": {"a_b_c_A": [5.339, 5.14, 5.001], "angles_deg": [89.7, 90.0, 90.0]}, "gap_eV": {"r²SCAN+rVV10": 3.71, "r²SCAN": 3.78, "PBEsol": 3.31, "LDA": 3.27, "HSE06": 4.79}, "lowest_sites_found": [{"what": "anion vacancy", "bonded_sites": ["Nd", "Zr", "Zr"], "nearest_dopant_A": 2.1}]}, "monoclinic (P2₁/c)": {"search": "PET-MAD relaxed 22 starts, of which 22 kept this phase, and r²SCAN+rVV10 refined 4.", "r²SCAN+rVV10": {"a_b_c_A": [5.401, 5.185, 5.182], "angles_deg": [90.0, 99.2, 90.0], "volume_per_cation_site_A3": 35.81, "by_element": {"Nd": {"coordination": 6.2, "bond_A": 2.316, "bader_charge_e": 2.2}, "Zr": {"coordination": 6.6, "bond_A": 2.139, "bader_charge_e": 2.68}, "O": {"coordination": 3.4, "bond_A": 2.147, "bader_charge_e": -1.34}}, "mean_stress_in_the_plane_GPa": -0.1}, "r²SCAN": {"a_b_c_A": [5.417, 5.198, 5.195], "angles_deg": [90.0, 99.3, 90.0]}, "PBEsol": {"a_b_c_A": [5.385, 5.175, 5.176], "angles_deg": [90.0, 99.7, 90.0]}, "LDA": {"a_b_c_A": [5.339, 5.14, 5.137], "angles_deg": [90.0, 99.7, 90.0]}, "gap_eV": {"r²SCAN+rVV10": 3.84, "r²SCAN": 3.92, "PBEsol": 3.41, "LDA": 3.34, "HSE06": 4.9}, "last_filled_and_first_empty_levels'_shifts_from_the_polar_phase_eV": {"HSE06": [0.07, 0.17]}, "lowest_sites_found": [{"what": "anion vacancy", "bonded_sites": ["Nd", "Zr", "Zr"], "nearest_dopant_A": 2.1}]}, "antipolar orthorhombic (Pbca)": {"search": "PET-MAD relaxed 18 starts, of which 18 kept this phase, and r²SCAN+rVV10 refined 1.", "r²SCAN+rVV10": {"a_b_c_A": [5.401, 5.185, 4.979], "angles_deg": [90.2, 90.2, 90.0], "volume_per_cation_site_A3": 34.86, "by_element": {"Nd": {"coordination": 6.4, "bond_A": 2.359, "bader_charge_e": 2.2}, "Zr": {"coordination": 6.7, "bond_A": 2.159, "bader_charge_e": 2.68}, "O": {"coordination": 3.4, "bond_A": 2.163, "bader_charge_e": -1.35}}, "mean_stress_in_the_plane_GPa": 6.4}, "r²SCAN": {"a_b_c_A": [5.417, 5.198, 4.994], "angles_deg": [90.2, 90.2, 90.0]}, "PBEsol": {"a_b_c_A": [5.385, 5.175, 4.97], "angles_deg": [90.2, 90.2, 90.0]}, "LDA": {"a_b_c_A": [5.339, 5.14, 4.932], "angles_deg": [90.2, 90.2, 90.0]}, "gap_eV": {"r²SCAN+rVV10": 3.94, "r²SCAN": 4.02, "PBEsol": 3.49, "LDA": 3.44, "HSE06": 5.01}, "last_filled_and_first_empty_levels'_shifts_from_the_polar_phase_eV": {"HSE06": [-0.06, 0.16]}, "lowest_sites_found": [{"what": "anion vacancy", "bonded_sites": ["Nd", "Zr", "Zr"], "nearest_dopant_A": 2.0}]}, "tetragonal (P4₂/nmc)": {"search": "PET-MAD relaxed 1 start, of which 0 kept this phase, and r²SCAN+rVV10 refined 1.", "r²SCAN+rVV10": {"a_b_c_A": [5.401, 5.185, 5.092], "angles_deg": [90.8, 93.0, 90.0], "volume_per_cation_site_A3": 35.6, "by_element": {"Nd": {"coordination": 7.5, "bond_A": 2.403, "bader_charge_e": 2.23}, "Zr": {"coordination": 6.1, "bond_A": 2.135, "bader_charge_e": 2.68}, "O": {"coordination": 3.1, "bond_A": 2.146, "bader_charge_e": -1.35}}, "mean_stress_in_the_plane_GPa": 4.6, "rms_shift_from_the_pure_phase_A": 0.31, "share_of_Hf_and_Zr_with_eight_bonds_of_those_that_vacancies_allow": 0.11}, "r²SCAN": {"a_b_c_A": [5.417, 5.198, 5.118], "angles_deg": [90.9, 93.6, 90.0]}, "gap_eV": {"r²SCAN+rVV10": 4.26, "r²SCAN": 4.37, "HSE06": 5.37}, "last_filled_and_first_empty_levels'_shifts_from_the_polar_phase_eV": {"HSE06": [-0.01, 0.57]}, "lowest_sites_found": [{"what": "anion vacancy", "bonded_sites": ["Zr", "Zr", "Zr", "Zr"], "nearest_dopant_A": 4.4}]}, "best-oriented polar": {"search": "PET-MAD relaxed 18 starts, of which 18 kept this phase, and r²SCAN+rVV10 refined 2.", "r²SCAN+rVV10": {"a_b_c_A": [5.401, 5.185, 5.027], "angles_deg": [89.7, 90.1, 90.0], "volume_per_cation_site_A3": 35.19, "by_element": {"Nd": {"coordination": 6.5, "bond_A": 2.362, "bader_charge_e": 2.21}, "Zr": {"coordination": 6.5, "bond_A": 2.149, "bader_charge_e": 2.68}, "O": {"coordination": 3.3, "bond_A": 2.155, "bader_charge_e": -1.35}}, "mean_stress_in_the_plane_GPa": 5.3}, "r²SCAN": {"a_b_c_A": [5.417, 5.198, 5.044], "angles_deg": [89.6, 90.1, 90.0]}, "PBEsol": {"a_b_c_A": [5.385, 5.175, 5.015], "angles_deg": [89.6, 90.1, 90.0]}, "LDA": {"a_b_c_A": [5.339, 5.14, 4.973], "angles_deg": [89.6, 90.1, 90.0]}, "gap_eV": {"r²SCAN+rVV10": 3.79, "r²SCAN": 3.84, "PBEsol": 3.38, "LDA": 3.34, "HSE06": 4.86}, "last_filled_and_first_empty_levels'_shifts_from_the_polar_phase_eV": {"HSE06": [-0.02, 0.06]}}, "non-polar orthorhombic (Pbcn)": {"not_found": "It wasn't found without stress, so it wasn't tried as a film."}}, "r²SCAN+rVV10_structure_of_the_polar_phase": {"cell_A": [[10.802, 0.0, 0.0], [0.0, 10.37, 0.0], [-0.005, 0.047, 10.125]], "fractional_positions": {"Nd": "0.0073 0.0021 0.0032; 0.2408 0.5042 0.2519", "Zr": "0.0136 0.0077 0.4999; 0.9807 0.2476 0.2544; 0.9810 0.2452 0.7517; 0.0116 0.5088 0.9996; 0.0154 0.5066 0.5032; 0.9871 0.7415 0.2501; 0.9848 0.7384 0.7472; 0.2345 0.0103 0.2558; 0.2344 0.0030 0.7443; 0.2592 0.2309 0.9799; 0.2631 0.2399 0.5034; 0.2356 0.5075 0.7529; 0.2670 0.7451 0.0002; 0.2658 0.7453 0.5026; 0.5146 0.0082 0.0016; 0.5164 0.0053 0.5032; 0.5018 0.2376 0.2582; 0.4864 0.2438 0.7511; 0.5138 0.5097 0.9948; 0.5118 0.5117 0.4951; 0.4875 0.7484 0.2495; 0.4856 0.7429 0.7498; 0.7406 0.0076 0.2492; 0.7347 0.0066 0.7516; 0.7616 0.2467 0.0012; 0.7646 0.2432 0.5024; 0.7341 0.5126 0.2509; 0.7325 0.5076 0.7464; 0.7660 0.7390 0.9949; 0.7661 0.7450 0.4997", "O": "0.1508 0.1529 0.1298; 0.1083 0.1420 0.3749; 0.1388 0.1367 0.6212; 0.1201 0.1497 0.8657; 0.0579 0.4060 0.1751; 0.1699 0.3980 0.4415; 0.0653 0.4093 0.6859; 0.1875 0.4106 0.9425; 0.1314 0.6556 0.1196; 0.1103 0.6419 0.3786; 0.1419 0.6384 0.6246; 0.1096 0.6339 0.8704; 0.0756 0.9084 0.2003; 0.1874 0.9134 0.4363; 0.0675 0.9044 0.6766; 0.1896 0.9006 0.9158; 0.3929 0.1429 0.1206; 0.3657 0.1150 0.3732; 0.3923 0.1126 0.6230; 0.3632 0.1013 0.8707; 0.4130 0.3592 0.3993; 0.3154 0.3406 0.6779; 0.4249 0.3466 0.9233; 0.3956 0.6205 0.1206; 0.3694 0.6251 0.3807; 0.3886 0.6072 0.6275; 0.3612 0.6119 0.8744; 0.3249 0.8574 0.1691; 0.4325 0.8518 0.4227; 0.3231 0.8435 0.6734; 0.4382 0.8438 0.9241; 0.6410 0.1410 0.1285; 0.6158 0.1388 0.3808; 0.6411 0.1405 0.6289; 0.6061 0.1411 0.8786; 0.5490 0.4064 0.1688; 0.6698 0.4003 0.4178; 0.5647 0.4038 0.6673; 0.6749 0.4053 0.9198; 0.6402 0.6398 0.1234; 0.6116 0.6419 0.3731; 0.6372 0.6393 0.6212; 0.6128 0.6419 0.8717; 0.5711 0.9119 0.1770; 0.6828 0.9051 0.4231; 0.5695 0.9056 0.6748; 0.6823 0.9093 0.9275; 0.8805 0.1241 0.1347; 0.8600 0.1093 0.3808; 0.8906 0.1109 0.6265; 0.8514 0.1188 0.8716; 0.8084 0.3520 0.1744; 0.9236 0.3474 0.4266; 0.8167 0.3461 0.6737; 0.9312 0.3420 0.9283; 0.8865 0.6123 0.1232; 0.8594 0.6107 0.3731; 0.8875 0.6096 0.6231; 0.8579 0.5978 0.8729; 0.8266 0.8521 0.1657; 0.9319 0.8428 0.4273; 0.8167 0.8445 0.6733; 0.9254 0.8236 0.9159"}}, "notes_on_the_results": {"doubts": ["The cell that is listed as tetragonal is so only on average. It has distorted with the cell's own period, and only 11% of the Hf and Zr that could have eight bonds keep them. An undistorted tetragonal phase would lie higher.", "In PBEsol, the tetragonal phase distorted past our own limits for counting it as that phase. It ended 0.33 Å rms from the pure tetragonal phase, with 1 atom over 0.7 Å from its sites, and 32% of the way to the polar phase.", "In LDA, the tetragonal phase distorted past our own limits for counting it as that phase. It ended 0.32 Å rms from the pure tetragonal phase, with 1 atom over 0.7 Å from its sites, and 31% of the way to the polar phase."]}, "run_times": ["one phase's search with PET-MAD, and its r²SCAN+rVV10 relaxations in our DFT code, 10 runs (95 atoms): 572 to 2,931 s each on 8 vCPUs (AMD EPYC).", "tighter r²SCAN+rVV10 relaxations of the phases in our DFT code, 6 runs (95 atoms): 53 to 113 s each on 8 vCPUs (AMD EPYC 9755, Intel Xeon).", "one phase's r²SCAN+rVV10 relaxations in our DFT code as a clamped film, with starts and steps from PET-MAD, 5 runs (95 atoms): 153 to 442 s each on 8 vCPUs (AMD EPYC, AMD EPYC 9755, Intel Xeon).", "r²SCAN+rVV10 single points in our DFT code, with a search for lower electronic states and Bader charges (95 atoms): 1,764 s on 8 vCPUs (AMD EPYC 9755).", "the phases, bands and saddle relaxed again in r²SCAN, in our DFT code, with steps from PET-MAD (95 atoms): 2,634 s on 8 vCPUs (AMD EPYC 9755).", "tighter r²SCAN relaxations of the phases in our DFT code (95 atoms): 300 s on 8 vCPUs (AMD EPYC 9755).", "r²SCAN single points in our DFT code, with a search for lower electronic states (95 atoms): 677 s on 8 vCPUs (AMD EPYC 9755).", "the phases, bands and saddle relaxed again in PBEsol, in our DFT code, with steps from PET-MAD (95 atoms): 3,482 s on 8 vCPUs (AMD EPYC 9755).", "tighter PBEsol relaxations of the phases in our DFT code (95 atoms): 285 s on 8 vCPUs (AMD EPYC 9755).", "PBEsol single points in our DFT code, with a search for lower electronic states (95 atoms): 532 s on 8 vCPUs (AMD EPYC 9755).", "the phases, bands and saddle relaxed again in LDA, in our DFT code, with steps from PET-MAD (95 atoms): 1,269 s on 8 vCPUs (AMD EPYC 9755).", "tighter LDA relaxations of the phases in our DFT code (95 atoms): 143 s on 8 vCPUs (AMD EPYC 9755).", "LDA single points in our DFT code, with a search for lower electronic states (95 atoms): 299 s on 8 vCPUs (AMD EPYC 9755).", "HSE06 single points in our DFT code, with a search for lower electronic states (95 atoms): 59 s on one H100."]}